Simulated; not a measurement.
{"formula": "BaV2O6", "space_group": "C222", "property": "effective masses", "method": {"name": "r²SCAN without spin–orbit coupling or phonons, as the bare bands' conductivity masses, averaged over each edge's carriers at 300 K", "program": "The DFT code and BoltzTraP2 26.3.1"}, "notes": ["A carrier's mass is the harmonic mean over directions.", "The distance to the next band is the least at one k-point, among the states within 0.1 eV of the edge.", "Coordinates of k are in the reciprocal axes of the conventional cell.", "The remaining notes are on the crystal's structure and ground state.", "In our tests on thirteen oxides of pentavalent V, the gap in r²SCAN was from 13% narrower than the measured one to 30% wider, and more often wider."], "caution": "Some of these results are doubtful; see the notes after them.", "structure": {"cell": {"a": 8.479, "b": 12.665, "c": 7.929}, "sites": [["Ba", "2a", 0, 0, 0], ["Ba", "4h", 0, 0.1638, 0.5], ["V", "4k", 0.25, 0.25, 0.9345], ["V", "8l", 0.176, 0.4265, 0.2599], ["O", "4j", 0, 0.5, 0.2469], ["O", "8l", 0.094, 0.2257, 0.8178], ["O", "8l", 0.1671, 0.0009, 0.7005], ["O", "8l", 0.1686, 0.3401, 0.4122], ["O", "8l", 0.2242, 0.3668, 0.0613]], "relaxed_in": "r²SCAN", "starting_structure": "a calculated one from the Materials Project"}, "values": {"electron_mass_mₑ": 3.9, "electron_masses_by_direction_mₑ": {"along b": 2.1, "along a": 4.4, "along c": 13}, "electron_density_of_states_mass_mₑ": 4.1, "effective_density_of_conduction_states_at_300_K_per_cm3": 2.1e+20, "conduction_bottom_at": "zone-boundary point k = (0, 1, 0.5)", "distance_to_the_next_conduction_band_eV": 0.04, "hole_mass_mₑ": 3.5, "hole_masses_by_direction_mₑ": {"along a": 2.1, "along c": 2.7, "along b": 32}, "hole_density_of_states_mass_mₑ": 4.3, "effective_density_of_valence_states_at_300_K_per_cm3": 2.2e+20, "valence_top_at": "zone-boundary point k = (0, 1, 0)", "distance_to_the_next_valence_band_eV": 0.08}, "ground_state": {"method": "r²SCAN", "program": "dft", "energy_above_hull_meV_per_atom": 0, "magnetic_order": "none"}, "notes_on_the_results": {"notes": ["The remaining notes are on the crystal's structure and ground state.", "Only estimates put some other structures of this formula higher, so one may still be lower. They rest partly on a stored DFT result in the DFT code's r²SCAN+rVV10, shifted by a fit to the scale of the DFT code's r²SCAN, and partly on a structure that a learned potential relaxed, and DFT didn't."], "on_the_method": {"known_error": "We have no test on bands as narrow as its electrons' and holes', whose masses depend strongly on the functional, and whose real carriers often hop as small polarons."}}, "run_times": {"this_property": ["r²SCAN single point with band energies, 5 runs (27 atoms, 3×3×3 k-mesh): from 39 s (bands at 32 k-points) to 2.4 min (bands at 320 k-points) on 16 vCPUs, summing to 7.2 min.", "BoltzTraP2, band interpolation and Boltzmann transport (27 atoms, 10 bands, 335 irreducible k-points): 4 s on 4 vCPUs (Intel Xeon).", "Together these used 1.9 vCPU-hours."]}}